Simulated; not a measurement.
{"formula": "Ca2LaAg3", "space_group": "P4/mmm", "property": "orbital make-up of the electronic states", "method": {"name": "r²SCAN, with Löwdin's projections of the states", "program": "our DFT code", "known_error": "In our tests on 61 crystals, our DFT code and VASP agreed within 0.05 eV on a centre and 1 point on a share nine times in ten, but another choice of orbitals often changes a share by 10 to 60% of itself, and typically moves a centre by 0.1 eV, or by 0.3 for an early metal's d and 0.7 for a metal's p."}, "notes": ["Our DFT code projects the states on free atoms' orbitals, made orthogonal by Löwdin's method, and our own script averages over energy, so counts and shares are approximate.", "A shell's centre is the mean energy of the middle 80% of its filled states, over all its element's atoms, and its marks are the means around their 10% and 90% points. Its count includes its share of the bonds, so a formally empty shell has one too.", "Energies are from the Fermi level, and states are counted down to −12 eV, or −17 for La 5d. A shell may have gaps between its marks, so its centre is a mean and needn't be a level. Weight in a distant band can pull a mark far out, and the centre too.", "Densities of states are of both spins, and are converged to about 5%, except beside narrow peaks and in dips. Those at the Fermi level are averaged over about 0.1 eV, so beside a steep edge they take in its tail.", "The rest of the states lies in shells that aren't named, such as most elements' outer s, or in no orbital, as between the atoms. Most metals' empty p shells aren't projected on, so their neighbours' counts and shares take in part of that weight.", "The empty d shell of Ca is projected on for the shares, and not for the counts.", "The d shells of Ca and La are wide enough to take in part of the neighbours' states, so their weight in the filled states and at the Fermi level can be too high.", "The f shell of La is empty in the free atom, so its count is mixed in from other states, and its weight in the filled states and at the Fermi level depends much on the projection."], "values": {"filled_shells": {"La 5d": {"electrons_per_atom": 2.5, "centre_eV": -1.74, "lower_mark_eV": -5.0, "upper_mark_eV": -0.2}, "La 4f": {"electrons_per_atom": 0.1, "centre_eV": -1.58, "lower_mark_eV": -5.2, "upper_mark_eV": -0.1}, "Ag 4d": {"electrons_per_atom": 9.8, "centre_eV": -5.05, "lower_mark_eV": -5.3, "upper_mark_eV": -4.7}}, "states_at_the_fermi_level_per_eV_per_atom": 0.83, "mean_states_per_eV_per_atom_in_ranges_from_the_fermi_level": {"−1.5 to 0 eV": 0.43, "−0.3 to 0 eV": 0.65, "0 to 0.3 eV": 0.82, "0 to 1.5 eV": 0.84}, "shares_at_the_fermi_level_percent": {"Ca 3d": 29, "La 5d": 29, "La 4f": 3, "Ag 4d": 3, "the rest": 36}, "states_at_the_fermi_level_per_eV_per_atom_of_its_element": {"Ca 3d": 0.72, "La 5d": 1.42, "La 4f": 0.17, "Ag 4d": 0.052}}, "structure": {"cell": {"a": 3.72, "c": 11.255}, "sites": [["Ca", "2g", 0, 0, 0.3371], ["La", "1a", 0, 0, 0], ["Ag", "1d", 0.5, 0.5, 0.5], ["Ag", "2h", 0.5, 0.5, 0.1733]], "relaxed_in": "r²SCAN", "starting_structure": "a calculated one from the Alexandria database"}, "ground_state": {"method": "r²SCAN", "program": "our DFT code", "energy_above_hull_meV_per_atom": 28, "magnetic_order": "none"}, "notes_on_the_results": {"notes": ["Within 1.5 eV of the Fermi level the density of states, per eV and atom and averaged over about 0.1 eV, is highest (1.47) at the upper end of that range. Within 1.5 eV of the Fermi level it is lowest (0.17) at −1.40 eV."]}, "run_times": {"this_property": ["Our DFT code, r²SCAN single point with density of states, 2 runs (6 atoms, 400 k-points, 1,944-point k-mesh for the density of states): 36 to 39 s each on 4 vCPUs (AMD EPYC).", "Of these, the runs added for the analysis of the shells (methods run: r²SCAN) used 2.6 vCPU-minutes.", "Of these, the runs added for the analysis of the Fermi level (methods run: r²SCAN) used 2.4 vCPU-minutes.", "A calculation may also rest on runs that weren't added for it."]}}